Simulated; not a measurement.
{"formula": "C18H9N5", "space_group": "P-1", "property": "relaxed structure and formation energy", "method": {"name": "r²SCAN+rVV10", "program": "dft", "known_error": "On molecular and organic crystals with hydrogen in our tests, none with a Hubbard U, it put 14 formation energies 0.1 eV per atom below their measured enthalpies, and made volumes 5% too small, on average. Its competing phases and elements may have used any of our builds. Put on one zero, their energies agreed within 0.13 meV per atom in nine of ten, but about one magnetic run in fifty ended in another state."}, "notes": ["The hull is built from a list of measured and predicted phases of these elements, in the same method. Most of those were relaxed by a learned potential and then loosely by DFT, which in a few left the potential's cell as it was.", "The formation energy leaves out zero-point energy, which matters with so much hydrogen, and in our tests those of compounds rich in N–H bonds lay 0.06 to 0.19 eV per atom below their measured enthalpies.", "The cohesive energy is relative to free atoms, and not to free molecules.", "An organic compound can lie far above the hull and still keep, since its bonds change only over high barriers.", "The groups are judged by their atoms' distances, and leave out bonds to metals.", "A label such as C1 counts that element's sites, in the structure's order.", "The formation energy is relative to graphite, H₂ molecules and N₂ molecules.", "Our list of phases has no other structure of this formula, so none was compared."], "caution": "Some of these results are doubtful; see the notes after them.", "structure": {"cell": {"a": 6.915, "b": 7.6, "c": 13.241, "alpha": 78.84, "beta": 77.65, "gamma": 75.14}, "sites": [["C", "2i", 0.1192, 0.263, 0.0986], ["C", "2i", 0.1467, 0.0437, 0.2733], ["C", "2i", 0.1653, 0.0868, 0.166], ["C", "2i", 0.1637, 0.8059, 0.4255], ["C", "2i", 0.184, 0.8575, 0.3154], ["C", "2i", 0.2246, 0.0571, 0.9922], ["C", "2i", 0.2259, 0.9531, 0.0986], ["C", "2i", 0.2398, 0.7216, 0.2486], ["C", "2i", 0.265, 0.7678, 0.1397], ["C", "2i", 0.2709, 0.5334, 0.2937], ["C", "2i", 0.2892, 0.9861, 0.899], ["C", "2i", 0.3007, 0.0916, 0.7933], ["C", "2i", 0.3012, 0.28, 0.7744], ["C", "2i", 0.3041, 0.3772, 0.6743], ["C", "2i", 0.3152, 0.0032, 0.7072], ["C", "2i", 0.3105, 0.2893, 0.5903], ["C", "2i", 0.3191, 0.1012, 0.6072], ["C", "2i", 0.3479, 0.792, 0.9034], ["H", "2i", -0.0099, 0.5408, 0.0851], ["H", "2i", 0.018, 0.4271, 0.2102], ["H", "2i", 0.1023, 0.1469, 0.325], ["H", "2i", 0.3146, 0.6584, 0.0922], ["H", "2i", 0.3045, 0.3485, 0.8381], ["H", "2i", 0.311, 0.3657, 0.5123], ["H", "2i", 0.3044, 0.5226, 0.6607], ["H", "2i", 0.3221, 0.8567, 0.7187], ["H", "2i", 0.3256, 0.0306, 0.5425], ["N", "2i", 0.0475, 0.4235, 0.1327], ["N", "2i", 0.1467, 0.7669, 0.5153], ["N", "2i", 0.1514, 0.2419, 0.9986], ["N", "2i", 0.2919, 0.3805, 0.3312], ["N", "2i", 0.3953, 0.6346, 0.9016]], "relaxed_in": "r²SCAN+rVV10", "before_relaxation": {"source": "a measured one from the Crystallography Open Database", "space_group": "P-1", "cell": {"a": 7.219, "b": 7.721, "c": 13.393, "alpha": 78.45, "beta": 76.81, "gamma": 74.35}, "sites": [["C", "2i", 0.1177, 0.2604, 0.098], ["C", "2i", 0.1481, 0.0429, 0.2718], ["C", "2i", 0.1641, 0.0857, 0.1656], ["C", "2i", 0.165, 0.8084, 0.4248], ["C", "2i", 0.184, 0.8612, 0.3143], ["C", "2i", 0.2237, 0.0563, 0.9931], ["C", "2i", 0.2239, 0.9537, 0.1], ["C", "2i", 0.2393, 0.7267, 0.2486], ["C", "2i", 0.2639, 0.7701, 0.1409], ["C", "2i", 0.2688, 0.5377, 0.2953], ["C", "2i", 0.288, 0.9874, 0.9017], ["C", "2i", 0.2998, 0.0913, 0.796], ["C", "2i", 0.3034, 0.2752, 0.7748], ["C", "2i", 0.3074, 0.37, 0.6752], ["C", "2i", 0.3102, 0.0041, 0.7116], ["C", "2i", 0.3126, 0.2824, 0.5945], ["C", "2i", 0.3178, 0.0995, 0.6124], ["C", "2i", 0.3492, 0.7931, 0.9063], ["H", "2i", 0.007, 0.521, 0.092], ["H", "2i", 0.012, 0.42, 0.203], ["H", "2i", 0.101, 0.136, 0.314], ["H", "2i", 0.307, 0.672, 0.094], ["H", "2i", 0.31, 0.339, 0.829], ["H", "2i", 0.315, 0.354, 0.528], ["H", "2i", 0.32, 0.5, 0.665], ["H", "2i", 0.326, 0.876, 0.726], ["H", "2i", 0.329, 0.04, 0.555], ["N", "2i", 0.0477, 0.4189, 0.133], ["N", "2i", 0.149, 0.769, 0.5127], ["N", "2i", 0.1498, 0.2415, 0.9996], ["N", "2i", 0.288, 0.3891, 0.3309], ["N", "2i", 0.3971, 0.6404, 0.9043]]}}, "values": {"formation_energy_eV_per_atom": 0.129, "energy_above_hull_meV_per_atom": 274, "cohesive_energy_eV_per_atom": 5.61, "band_gap_eV": 1.7, "gap_is_direct": false, "least_direct_gap_eV": 1.76, "density_g_per_cm3": 1.51, "volume_Å3_per_atom": 10.15, "magnetic_order": "none", "covalent_groups_of_non_metals_per_formula_unit": {"C18H9N5": 1}, "dimensions_of_bonding": 0, "is_polar": false, "nearest_neighbours_Å": {"H–N": 1.01, "C–H": 1.08, "C–N": 1.16, "C–C": 1.38}, "neighbours": {"C1": "2 N at 1.32 and 1.33 Å and 1 C at 1.46 Å", "C2, C9, C13, C14, C15, C16 and C17": "1 H at 1.08 Å and 2 C at 1.38 to 1.41 Å (C–C–C 117 to 121°)", "C3, C5, C7, C8, C11 and C12": "3 C at 1.38 to 1.48 Å", "C4, C10 and C18": "1 N at 1.16 Å and 1 C at 1.42 Å (N–C–C 176 to 179°)", "C6": "1 N at 1.38 Å and 2 C at 1.38 and 1.48 Å", "H1": "1 N at 1.03 Å, facing 1 N at 1.96 Å (N–H···N 173°)", "H2": "1 N at 1.01 Å, facing 1 N at 2.65 Å (N–H···N 126°)", "H3, H4, H5, H6, H7, H8 and H9": "1 C at 1.08 Å", "N1": "2 H at 1.01 and 1.03 Å (117° apart) and 1 C at 1.32 Å", "N2, N4 and N5": "1 C at 1.16 Å", "N3": "2 C at 1.33 and 1.38 Å (108° apart)"}, "lowest_mixture_of_other_formulas": [{"formula": "C", "share_of_atoms": 0.516}, {"formula": "NH3", "space_group": "P2_13", "share_of_atoms": 0.25, "formation_energy_eV_per_atom": -0.365, "structure_is_from": "the Materials Project"}, {"formula": "C3H6N6", "space_group": "P2_1/c", "share_of_atoms": 0.234, "formation_energy_eV_per_atom": -0.23}], "energy_above_that_mixture_meV_per_atom": 274}, "measured": ["Measured at 300 K: a = 7.219 Å, b = 7.721 Å, c = 13.393 Å, α = 78.45°, β = 76.81° and γ = 74.35° (Journal of the American Chemical Society, 1997; COD 4116986). The relaxed volume is 6.1% smaller. In the measured cell, the relaxed fractional coordinates put every atom but H within 0.08 Å of its measured place, and every H within 0.22 Å. A measured place of H is often rough, above all where it was found with X-rays, which hardly see H and put it too near the atom that it is bonded to."], "notes_on_the_results": {"notes": ["DFT reaches this structure both by itself and after a learned potential has taken the relaxation's first steps. No distortion of lower symmetry was looked for, except any that an order of spins or orbitals brings, so the crystal may be unstable against one.", "Its volume ends 6% smaller than in the measured structure from which it began. The calculation leaves out thermal and zero-point expansion.", "The strongest bonds, judged by their lengths, form separate C₁₈H₉N₅ groups, and the shortest contact between those is H–N at 1.96 Å. Between atoms other than H it is N–N at 2.98 Å.", "No moments survive from a start with parallel spins.", "The band gap is indirect, from the zone-boundary point k = (0, 0.5, 0) to the zone-boundary point k = (0.5, 0, 0.5). The least direct gap lies at the zone-boundary point k = (0, 0.5, 0). Here k is in the reciprocal axes of the conventional cell.", "In our tests on crystals of molecules, so narrow a gap in r²SCAN+rVV10 was typically 25 to 40% narrower than HSE06's, which may itself be too narrow."]}, "run_times": {"relaxation_and_ground_state": ["The learned potential PET-MAD, first guess at the structure, which DFT may not use (64 atoms): 1.9 min on 4 vCPUs (AMD EPYC).", "r²SCAN+rVV10 single point, 2 runs (64 atoms, 18 k-points, spin-polarised): 10 to 15 s each on 16 vCPUs (AMD EPYC).", "r²SCAN+rVV10 relaxation, 4 runs (64 atoms): from 7 s (18 k-points, 2 steps) to 85 s (18 k-points, 13 steps) on 16 vCPUs, summing to 2.1 min.", "r²SCAN+rVV10 single point with band energies, 2 runs (64 atoms, 18 k-points): 18 s (bands at 45 k-points) and 21 s (bands at 96 k-points) on 16 vCPUs (AMD EPYC).", "Together these used 58 vCPU-minutes."]}}